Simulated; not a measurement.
{"property": "binding of a point defect to a dislocation", "host": "AlAs", "host_structure": "zinc-blende", "dislocation": "90° Shockley partial", "burgers_vector": "1/6⟨112⟩, 2.32 Å long", "line": "⟨110⟩", "glide_plane": "{111}", "core": "Al core", "form": "glide set, with the double-period reconstruction", "defect": "Au in place of Al", "series": ["Substitutes for Al, and its vacancy, at the 90° Shockley partial (Al core; double period) in AlAs, by defect", "Au in place of Al at the dislocations of AlAs, by dislocation"], "definition": "The defect's energy in the perfect crystal less that at its best place found at the core, each over the same cell without it, so that a positive value means attraction. The defect is defined by the atoms added and removed, and may take any shape. The main value has the Fermi level at the middle of each method's own gap, and on each side the charge that HSE06 makes stable there, among those found. The cores' own bands keep their filling.", "cell": "A periodic cell of 576 atoms, 16.1 Å long along the line, has two straight dislocations of opposite sign, joined by a ribbon of intrinsic stacking fault. Each lies 20 Å from the nearest other, and the cell was strained to cancel its mean stress, except along the line. The two cores are chemically unlike, and can carry opposite charges, which shifts each one's electrostatic potential. One dislocation takes the defect.", "method": "Plane-wave PAW DFT in our DFT code, at 0 K, with no vibrations or spin–orbit coupling. Every run has a cutoff of 330 eV (the middle of its fade, and below the program's default for many elements), with our DFT code's larger frozen core for As, and Gaussian smearing of 0.01 eV. r²SCAN relaxed the structures, at its own lattice. The values in HSE06 and a dielectric-dependent r²SCAN hybrid (12.1% exact exchange, which is 1/ε∞ in r²SCAN) are single points on those. Each supercell's energy follows our DFT code's search for lower electronic states, magnetic ones included. The reference is a perfect supercell of 576 atoms with the same length along the line. Forces are under 0.02 eV/Å, at the k-point (¼, ¼, ¼). Charged cells have Kumagai and Oba's correction, with r²SCAN's static permittivity (a mean of 10.3), and the two cells are aligned by the potential at the atoms farthest from the cores. A charge counts only where our own test finds its carriers bound to the defect, and not spread through the cell or along a core. A carrier that only a hybrid's own relaxation would trap is missed.", "search": "At the core the learned potential PET-MAD made 64 relaxations, from unlike sites and from random leaps. At each charge of the main search another learned potential relaxed 44 starts. DFT relaxed 27 structures: the lowest of those and some sites picked for their strain or bonding, and at other charges its own lowest and some with a bond opened. The perfect crystal was searched likewise, with 7 in DFT.", "known_errors": "This kind of calculation missed its small check against measurements. In Si, r²SCAN binds neutral O 44% and neutral B 90% more strongly than measured, and neutral Au 53% more weakly, though measurements average over sites. A weaker check of sites, mostly against images of nitride alloys, passed with 9 of 10: in eight cases in GaN, AlN and diamond (four from one experiment) r²SCAN puts the solute on the observed side of the core, as its size alone would, and in GaN it picks the dislocation that gathers more Al, but not the one that gathers more Mg. Binding energies in other hosts, and the charge levels, are unchecked. In 15 repeats, a cell with 1.8 times the atoms changed r²SCAN's binding by 0.025 eV (3%) on average, and by up to 0.08 eV (20%) for a charged dopant in GaAs. In 5, a longer line changed it by 0.016 eV (1%) on average. In 29 random cases, two searches from different seeds, one twice as wide and neither with exchanges of atoms, gave main values within 0.05 eV in 25. For a vacancy and an interstitial in SiC they differed by 0.6 and 0.7 eV (19 and 66%). In 6 cases the energy at some charge differed by over 0.1 eV, so the other charges and the levels are less sure. On 67 bindings in 14 semiconductors, r²SCAN in VASP differed by 0.024 eV (2%) on average, and at most by 0.18 eV (43%), for Cu in InP. That leaves out five in which VASP ended in another spin state, and those in which it gave no value. In 58 tests of r²SCAN, PBEsol and RPBE on small cells, these settings gave forces within 0.5% of those at 600 eV with the default cores.", "doubts": ["A charged defect's binding here includes the electrostatic potential of a charged line, which depends on the distance to the other core, and in a real crystal on its screening.", "Some of these results are doubtful; see the notes after them."], "charge": {"at_the_core": 2, "in_the_perfect_crystal": -1}, "binding_energy_eV": {"r²SCAN": 2.04, "HSE06": 2.23, "dielectric-dependent r²SCAN hybrid": 2.18}, "by_charge": {"+3": {"r²SCAN at the core": "2 Al + 4 As at 2.59–2.97 Å, 1.0 μB, but not stable while the clean core is neutral, so the core itself may hold these carriers", "r²SCAN in the perfect crystal": "not calculated"}, "+2": {"r²SCAN at the core": "2 As + 1 Al at 2.42–2.55 Å, 0.0 μB", "r²SCAN in the perfect crystal": "4 As at 2.53 Å, 0.0 μB, and metastable, as freeing carriers to a band gains 0.20 eV"}, "+1": {"r²SCAN at the core": "3 As + 1 Al at 2.48–2.60 Å, 1.0 μB", "r²SCAN in the perfect crystal": "4 As at 2.54 Å, 3.0 μB", "binding_eV": {"r²SCAN": 2.96, "HSE06": 3.1}}, "0": {"r²SCAN at the core": "3 As + 1 Al at 2.48–2.60 Å, 0.0 μB", "r²SCAN in the perfect crystal": "4 As at 2.51–2.54 Å, 0.0 μB", "binding_eV": {"r²SCAN": 2.36, "HSE06": 2.46}}, "−1": {"r²SCAN at the core": "not calculated", "r²SCAN in the perfect crystal": "4 As at 2.52–2.53 Å, 1.0 μB"}, "−2": {"r²SCAN at the core": "changes the other dislocation's bonds, probably by passing carriers to it", "r²SCAN in the perfect crystal": "4 As at 2.52–2.53 Å, 0.0 μB"}}, "charge_levels": {"about": "Transitions between the charges that count, in eV above the perfect crystal's valence edge, so with no shallow, hydrogen-like ones. HSE06 has only the charges that r²SCAN makes stable, or nearly so, in or near its gap, at the core or in the crystal. The core's are given only within the window in which the clean core stays neutral, as judged by the clean array's bands and by opening a bond to trap two carriers. Here it's narrowed by a deeper trap, which separate runs found by relaxing a guest's charged form without the guest.", "r²SCAN": {"crystal's_gap": 1.81, "in_the_perfect_crystal": {"+1/0": 0.22, "0/−1": 0.6, "−1/−2": 1.09}, "window": [0.81, 1.29], "at_the_core": {"+2/0": 0.89}, "binding_eV_with_the_Fermi_level_at_the_window's_ends": [2.32, 1.48]}, "HSE06": {"crystal's_gap": 2.09, "in_the_perfect_crystal": {"+1/0": 0.33, "0/−1": 0.72, "−1/−2": 1.21}, "window": [0.97, 1.68], "at_the_core": {"+2/0": 1.09}, "binding_eV_with_the_Fermi_level_at_the_window's_ends": [2.45, 1.03]}}, "by_place": {"about": "r²SCAN's binding at each unlike place that it relaxed, with the charge 0 there and in the perfect crystal. It leaves out 1 where the defect didn't hold that charge or the other dislocation changed, which may be lower.", "columns": ["x from the core's middle (Å)", "y", "the clean site's volume (% over the crystal's)", "nearest atoms", "binding (eV)"], "rows": [[2.8, 0.6, 6.2, "3 As + 1 Al at 2.48–2.60 Å", 2.36], [-3.1, 0.7, 5.0, "3 As + 1 Al at 2.48–2.61 Å", 2.33], [-0.7, 0.4, 1.8, "3 As + 1 Al at 2.45–2.64 Å", 2.21], [0.5, 0.4, 2.3, "3 As + 1 Al at 2.45–2.66 Å", 2.21], [-0.3, -2.8, 6.4, "4 As at 2.52–2.60 Å", 0.84], [-1.5, 3.1, -5.0, "4 As + 2 Al at 2.50–2.82 Å", 0.75], [9.1, -9.4, 0.0, "4 As at 2.52–2.54 Å", "between the dislocations"]]}, "structures_in_r²SCAN": {"about": "Of the main states. Atoms are given in Å from the guest, with z along the line, and at the core y normal to {111}. The crystal's nearest neighbours are 2.46 Å apart. A Löwdin charge depends on its basis, and suits only a comparison of the two places.", "clean_core": {"period_ang": 8.03, "in_8.03_ang_of_line": {"rings_of_3_4_5_or_7_atoms": {"5": 4, "7": 8}, "atoms_without_their_four_usual_neighbours": {"Al bonded to 1 Al and 3 As": 4}}, "shortest_and_longest_bonds_ang": {"Al–As": [2.4, 2.6], "Al–Al": [2.57, 2.58]}, "least_and_greatest_bond_angle_deg": [92, 136]}, "at_the_core": {"ang_from_the_core's_middle": 1.1, "side": "the extra half-plane's (compressed)", "clean_site's_Voronoi_volume_percent_over_the_crystal's": 1.8, "clean_site's_neighbours": {"Al": 1, "As": 3}, "electron's_potential_energy_at_the_clean_site_over_the_far_atoms'_eV": 1.01, "nearest_atoms": "2 As + 1 Al at 2.42–2.55 Å", "ang_off_its_site": 0.38, "host_atoms_that_moved_over_0.3_bonds": 2, "Lowdin_charge_e": 0.55, "moment_added_to_the_cell_muB": 0.0, "charge_correction_eV": 0.27, "atoms": ["Au 0.00 0.00 0.00", "As 1.02 -1.39 -1.69", "As 0.38 2.27 0.89", "Al -2.29 -0.25 -1.09", "As 0.44 -1.14 2.99", "Al -0.58 2.98 -1.21", "Al -2.13 -0.36 2.81", "Al 3.38 -0.49 -1.19", "As -3.34 -1.27 0.87", "As -2.85 2.12 -1.20", "As 0.50 2.07 -3.23", "Al 0.65 -3.77 -1.24", "Al 2.71 2.88 0.83", "Al 1.13 -0.24 -3.93", "Al -0.65 2.99 2.93", "Al 3.19 -0.39 2.89", "As 3.76 1.97 -1.18"]}, "in_the_perfect_crystal": {"nearest_atoms": "4 As at 2.52–2.53 Å", "ang_off_its_site": 0.02, "host_atoms_that_moved_over_0.3_bonds": 0, "Lowdin_charge_e": 0.66, "moment_added_to_the_cell_muB": 1.0, "guest's_Hirshfeld_moment_muB": 0.23, "charge_correction_eV": 0.08, "atoms": ["Au 0.00 0.00 0.00", "As 0.10 2.52 -0.01", "As -2.34 -0.94 -0.01", "As 1.16 -0.82 2.10", "As 1.15 -0.82 -2.10", "Al -3.43 -0.05 1.98", "Al -1.10 3.25 1.98", "Al -3.44 -0.05 -1.99", "Al -1.10 3.26 -1.99", "Al 3.44 -0.01 -2.02", "Al 3.45 -0.01 2.02", "Al 1.15 -3.25 -2.02", "Al 1.16 -3.25 2.02", "Al 0.03 -0.02 4.05", "Al 0.02 -0.02 -4.07", "Al 2.36 3.32 0.00", "Al -2.34 -3.34 0.00"]}}, "notes_on_the_results": {"doubts": ["Atoms over two bonds from the defect moved by up to 1.5 Å, so the core has shifted or been rebuilt, and the value holds for one defect in each 16 Å of line."]}, "run_times": ["r²SCAN relaxation of the host alone in the dipole's cell, with a search for lower electronic states, in our DFT code (576 atoms): 30 s on one H100.", "a search of a defect's sites and shapes, with the learned potential PET-MAD, 2 runs (576 atoms): 135 to 325 s each on 16 vCPUs (AMD EPYC, Intel Xeon).", "r²SCAN relaxation of the defect in the dipole's cell, with a search for lower electronic states, in our DFT code, 27 runs (576 atoms): 45 to 193 s each on one H100.", "relaxations with a learned potential, and not DFT, 10 runs (576 atoms): 3 to 19 s each on one shared H100.", "r²SCAN relaxation of the host after the guest has left, in the dipole's cell, with a search for lower electronic states, in our DFT code, 3 runs (576 atoms): 39 to 46 s each on one H100.", "HSE06 single point of the defect in the dipole's cell, with a search for lower electronic states, in our DFT code, 4 runs (576 atoms): 58 to 59 s each on one H100.", "HSE06 single point of the host alone in the dipole's cell, with a search for lower electronic states, in our DFT code (576 atoms): 49 s on one H100.", "r²SCAN relaxation of carriers that the clean core traps, in the dipole's cell, with a search for lower electronic states, in our DFT code, 2 runs (576 atoms): 29 to 52 s each on one H100.", "HSE06 single point of carriers that the clean core traps, in the dipole's cell, with a search for lower electronic states, in our DFT code (576 atoms): 49 s on one H100.", "dielectric-dependent r²SCAN hybrid single point of the defect in the dipole's cell, with a search for lower electronic states, in our DFT code (576 atoms): 77 s on one H100.", "dielectric-dependent r²SCAN hybrid single point of the host alone in the dipole's cell, with a search for lower electronic states, in our DFT code (576 atoms): 77 s on one H100.", "r²SCAN relaxation of the host alone in the perfect supercell, with a search for lower electronic states, in our DFT code (576 atoms): 24 s on one H100.", "r²SCAN relaxation of the defect in the perfect supercell, with a search for lower electronic states, in our DFT code, 7 runs (576 atoms): 35 to 195 s each on one H100.", "HSE06 single point of the defect in the perfect supercell, with a search for lower electronic states, in our DFT code, 5 runs (576 atoms): 56 to 486 s each on one H100.", "HSE06 single point of the host alone in the perfect supercell, with a search for lower electronic states, in our DFT code (576 atoms): 50 s on one H100.", "dielectric-dependent r²SCAN hybrid single point of the defect in the perfect supercell, with a search for lower electronic states, in our DFT code (576 atoms): 97 s on one H100.", "dielectric-dependent r²SCAN hybrid single point of the host alone in the perfect supercell, with a search for lower electronic states, in our DFT code (576 atoms): 72 s on one H100."]}